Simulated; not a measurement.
{"material": "amorphous SiO₂/largely crystalline HfO₂ with an oxide layer of 50% Be and 50% Mg", "family": "dipole layers between amorphous silica and largely crystalline hafnia", "design": {"dopant": "Mg", "codopant": "Be", "share": 50}, "added_cations_1e14_per_cm2": {"Be": 3.63, "Mg": 3.63}, "method": "Learned potentials made this structure. NEP89 quenched the two films, and PET-MAD relaxed them, and then, with every mass set to 25 u, melted the middle of the stack at 5000 K, held it at 3200 K for 4.5 ps, cooled it to 1400 K in 9 ps and then to 100 K, and relaxed it. r²SCAN at 500 eV (PAW, Γ point, dipole correction) then relaxed it for up to 12 steps, towards 0.12 eV/Å. Atoms tagged 0 stayed where the potentials put them, and those tagged 2 moved as one body. The undoped stacks' and crystalline oxides' values were calculated beforehand in the DFT code, with the same PAW files. A threshold shift is the vacuum step of a blank, which is the same stack with a layer of HfO₂, less this stack's.", "check_against_measurements": "This method missed its check: for six elements, differences between mean shifts were 0.32 V off, where 0.25 was allowed and predicting no change gives 0.44. That supports a large change's direction, and not its size. The other quantities are unchecked. No measured shift was compared for Be.", "limits": "There is no silicon channel, gate metal or fixed charge, and the layer was put at the interface by hand. The potentials have no explicit long-range electrostatics. PET-MAD's energies favour large dipoles more than r²SCAN's do, so it probably exaggerates differences between layers. The slab's free faces can set its gap. The melt's height is fixed by an assumed volume for each oxide, which the added thickness mostly repeats.", "note": "This is one small glass. Its step scatters from glass to glass by 0.6 to 1.2 V, depending on the layer, so only the mean of many is a prediction. A state's shares are as the DFT code divides it among the atoms, and another division would give other shares.", "zero_of_the_shifts": "The blank only adds HfO₂ to HfO₂, which should shift nothing, yet its vacuum step lies 0.26 ± 0.05 V from that of the stack with no layer, for an unknown cause. So the zero of these shifts is unsure by about that much, and those from the blank were mostly more negative than the measured ones. This layer's mean shift is negative from the blank and positive from the stack with no layer, so the calculation doesn't show which way it moves a threshold.", "threshold_shift_of_all_cells_V": {"mean": -0.134, "standard_error": 0.073, "cells": 125, "mean_from_the_stack_with_no_layer": 0.137}, "r2SCAN": {"vacuum_step_hafnia_less_silica_eV": -1.78, "slab_gap_eV": 3.192, "highest_filled_state_shares": {"O": 0.93, "Si": 0.01, "Hf": 0.01, "Mg": 0.02, "Be": 0.02}, "lowest_empty_state_shares": {"O": 0.48, "Si": 0.0, "Hf": 0.52, "Mg": 0.0, "Be": 0.0}, "threshold_shift_V": 0.385, "largest_force_left_eV_per_angstrom": 0.11, "dopants": {"Be": {"effective_coordination_number": 3.06, "oxygen_bond_angstrom": 1.575, "share_of_its_oxygens_on_Si": 0.15, "share_of_its_oxygens_on_Hf": 0.77}, "Mg": {"effective_coordination_number": 4.68, "oxygen_bond_angstrom": 2.052, "share_of_its_oxygens_on_Si": 0.28, "share_of_its_oxygens_on_Hf": 0.83}}, "Si_O_Si_bridges": 44, "oxygens_on_one_Si": 8, "O_O_bonds": 0}, "structure_from_the_learned_potentials": {"cell_angstrom": [10.5, 10.5, 28.0], "elements": "O O Si O Si O O O O O Si Si O O O O O O O Si O O Si O O O O O Si O O O O Si O Si O Si O O Si O O O Si O O O Si O Si Si Si Si Si O O O O O O O O O Si Si Si Si O Si O Si O O O Hf O O O O O O O Hf Hf O O O O O Hf Hf O O O O O O Hf Hf O O Hf O Hf O O Hf Hf O Hf Hf O O Hf O Hf O O Hf O O O O O O Hf O Hf O O Hf O O O Hf O Hf Hf O O Hf Hf O Mg Be Be Mg Mg O Be Be O O O O O O O Mg", "tags": "1110110010000111110001001100101010111010100110110100000000110000011111112122121211122221112122111121111112211221122212222121222211221112112221121111111111111111", "positions_angstrom": [[2.241, 3.416, 12.139], [10.188, 4.679, 9.684], [2.211, 0.537, 9.704], [2.556, 7.418, 8.92], [1.531, 1.945, 12.052], [8.283, 1.351, 13.744], [2.048, 0.667, 8.093], [3.734, 3.728, 6.159], [1.54, 9.6, 10.009], [0.396, 8.59, 7.875], [4.088, 7.032, 8.57], [5.14, 9.681, 7.041], [4.251, 5.845, 7.482], [6.186, 3.141, 14.599], [5.36, 10.29, 12.273], [8.539, 3.896, 12.623], [0.161, 7.332, 10.107], [0.697, 5.526, 11.901], [7.866, 5.01, 7.77], [4.957, 4.532, 6.844], [5.914, 10.472, 8.242], [8.248, 0.013, 9.417], [1.022, 4.642, 8.733], [4.654, 8.32, 7.78], [6.283, 1.478, 10.476], [6.511, 8.896, 10.438], [7.579, 8.41, 8.071], [7.849, 2.363, 8.51], [8.953, 2.31, 12.606], [9.134, 9.117, 5.999], [0.1, 2.253, 12.913], [1.551, 3.405, 7.821], [7.211, 4.194, 10.171], [1.189, 8.236, 9.224], [4.035, 4.276, 14.164], [10.123, 5.949, 10.742], [3.127, 8.443, 11.751], [7.139, 3.821, 8.59], [3.361, 5.849, 12.032], [9.204, 5.132, 5.627], [2.17, 4.914, 11.491], [6.347, 9.361, 5.965], [3.873, 10.435, 6.368], [2.213, 4.856, 9.844], [6.344, 8.984, 12.062], [7.524, 7.031, 5.884], [6.257, 5.125, 12.457], [1.284, 1.642, 10.477], [2.306, 0.413, 6.509], [3.731, 0.778, 10.305], [7.704, 5.474, 6.222], [7.001, 9.549, 9.065], [0.225, 5.644, 6.015], [2.143, 3.384, 6.28], [7.676, 8.526, 6.446], [5.615, 3.677, 8.061], [6.231, 4.824, 5.815], [2.024, 1.841, 5.776], [4.709, 6.845, 10.047], [8.802, 1.846, 11.086], [0.423, 7.21, 5.559], [0.58, 5.734, 7.609], [1.295, 9.807, 5.844], [1.266, 4.502, 5.45], [0.193, 8.676, 6.284], [4.144, 7.223, 11.567], [7.535, 4.858, 11.62], [7.795, 1.48, 9.883], [8.632, 6.076, 11.344], [4.715, 2.783, 13.936], [4.746, 2.289, 12.4], [4.98, 1.067, 11.346], [9.2, 6.884, 20.715], [0.93, 5.653, 14.66], [7.45, 9.637, 22.488], [5.702, 8.348, 22.109], [4.252, 0.624, 18.837], [2.204, 4.364, 20.525], [7.727, 6.213, 14.728], [3.954, 1.954, 22.547], [9.255, 5.763, 16.703], [2.364, 0.767, 16.949], [6.25, 8.368, 17.953], [9.206, 3.106, 22.113], [0.451, 0.52, 21.014], [5.708, 4.356, 20.528], [0.456, 1.954, 22.542], [6.097, 0.957, 16.41], [0.355, 0.072, 18.789], [7.725, 3.474, 17.268], [9.2, 8.349, 22.107], [10.232, 8.465, 18.866], [3.947, 9.638, 22.483], [7.451, 7.197, 22.535], [10.439, 2.991, 17.958], [2.435, 9.096, 14.326], [4.022, 5.649, 18.918], [8.77, 8.452, 17.717], [7.452, 5.765, 21.009], [7.65, 2.262, 15.674], [7.127, 0.644, 18.99], [3.734, 3.737, 16.91], [7.219, 10.035, 17.345], [1.393, 2.888, 15.437], [8.858, 9.636, 14.44], [3.949, 7.199, 22.535], [3.952, 4.394, 22.48], [2.517, 4.519, 15.447], [0.343, 1.269, 17.102], [0.447, 9.64, 22.479], [3.95, 5.768, 21.009], [7.47, 6.999, 16.628], [7.4, 5.632, 18.79], [7.456, 1.952, 22.55], [3.952, 0.52, 21.021], [0.453, 4.395, 22.476], [9.498, 5.294, 14.719], [5.706, 9.607, 20.53], [2.202, 6.887, 20.711], [5.706, 3.103, 22.115], [2.204, 1.635, 20.726], [8.764, 0.678, 16.546], [5.701, 6.881, 20.718], [9.387, 3.316, 15.069], [2.199, 9.61, 20.525], [9.204, 4.36, 20.525], [2.205, 3.106, 22.111], [5.705, 1.631, 20.733], [4.182, 1.79, 16.976], [0.219, 0.729, 15.08], [9.202, 1.635, 20.729], [7.453, 0.518, 21.022], [0.431, 6.358, 18.926], [2.605, 6.333, 16.413], [5.883, 5.748, 16.475], [2.201, 8.351, 22.104], [3.754, 8.317, 18.755], [5.574, 4.662, 18.156], [0.451, 5.77, 21.003], [7.456, 4.393, 22.483], [9.196, 9.61, 20.528], [9.145, 4.445, 18.244], [2.472, 6.846, 18.284], [0.452, 7.199, 22.531], [2.578, 9.915, 18.446], [2.662, 9.376, 12.859], [5.722, 1.421, 19.113], [1.405, 7.658, 15.114], [2.253, 0.479, 14.79], [3.955, 1.702, 14.893], [5.228, 8.573, 19.081], [0.188, 2.301, 14.626], [5.471, 7.658, 12.459], [7.42, 8.856, 15.607], [1.331, 8.471, 17.676], [10.029, 8.165, 14.672], [2.233, 0.685, 12.761], [7.743, 9.158, 12.845], [5.469, 2.706, 18.322], [5.962, 5.296, 14.337]]}, "structure_after_r2SCAN": {"cell_angstrom": [10.5, 10.5, 28.0], "elements": "O O Si O Si O O O O O Si Si O O O O O O O Si O O Si O O O O O Si O O O O Si O Si O Si O O Si O O O Si O O O Si O Si Si Si Si Si O O O O O O O O O Si Si Si Si O Si O Si O O O Hf O O O O O O O Hf Hf O O O O O Hf Hf O O O O O O Hf Hf O O Hf O Hf O O Hf Hf O Hf Hf O O Hf O Hf O O Hf O O O O O O Hf O Hf O O Hf O O O Hf O Hf Hf O O Hf Hf O Mg Be Be Mg Mg O Be Be O O O O O O O Mg", "tags": "1110110010000111110001001100101010111010100110110100000000110000011111112122121211122221112122111121111112211221122212222121222211221112112221121111111111111111", "positions_angstrom": [[2.21, 3.422, 12.144], [10.177, 4.667, 9.671], [2.205, 0.524, 9.69], [2.556, 7.418, 8.92], [1.52, 1.945, 12.003], [8.244, 1.316, 13.617], [2.048, 0.667, 8.093], [3.734, 3.728, 6.159], [1.502, 9.607, 10.018], [0.396, 8.59, 7.875], [4.088, 7.032, 8.57], [5.14, 9.681, 7.041], [4.251, 5.845, 7.482], [6.16, 3.053, 14.485], [5.361, 10.276, 12.259], [8.536, 3.912, 12.609], [0.161, 7.325, 10.1], [0.661, 5.514, 11.888], [7.866, 5.01, 7.77], [4.957, 4.532, 6.844], [5.914, 10.472, 8.242], [8.258, -0.006, 9.428], [1.022, 4.642, 8.733], [4.654, 8.32, 7.78], [6.295, 1.447, 10.456], [6.472, 8.879, 10.41], [7.579, 8.41, 8.071], [7.849, 2.363, 8.51], [8.941, 2.311, 12.543], [9.134, 9.117, 5.999], [0.082, 2.24, 12.846], [1.551, 3.405, 7.821], [7.221, 4.189, 10.16], [1.189, 8.236, 9.224], [4.016, 4.206, 14.059], [10.104, 5.946, 10.714], [3.154, 8.44, 11.65], [7.139, 3.821, 8.59], [3.326, 5.863, 12.038], [9.204, 5.132, 5.627], [2.147, 4.919, 11.489], [6.347, 9.361, 5.965], [3.873, 10.435, 6.368], [2.202, 4.86, 9.849], [6.338, 8.968, 12.034], [7.524, 7.031, 5.884], [6.209, 5.097, 12.389], [1.303, 1.674, 10.424], [2.306, 0.413, 6.509], [3.737, 0.716, 10.258], [7.704, 5.474, 6.222], [7.001, 9.549, 9.065], [0.225, 5.644, 6.015], [2.143, 3.384, 6.28], [7.676, 8.526, 6.446], [5.615, 3.677, 8.061], [6.231, 4.824, 5.815], [2.024, 1.841, 5.776], [4.717, 6.792, 10.034], [8.823, 1.904, 11.013], [0.423, 7.21, 5.559], [0.58, 5.734, 7.609], [1.295, 9.807, 5.844], [1.266, 4.502, 5.45], [0.193, 8.676, 6.284], [4.153, 7.202, 11.538], [7.514, 4.875, 11.589], [7.799, 1.467, 9.857], [8.616, 6.082, 11.326], [4.687, 2.718, 13.828], [4.695, 2.268, 12.287], [4.978, 1.02, 11.289], [9.177, 6.714, 20.524], [0.894, 5.521, 14.562], [7.427, 9.466, 22.297], [5.68, 8.177, 21.917], [4.24, 0.442, 18.659], [2.181, 4.194, 20.334], [7.721, 6.112, 14.557], [3.931, 1.784, 22.356], [9.221, 5.634, 16.52], [2.316, 0.636, 16.802], [6.204, 8.232, 17.773], [9.183, 2.935, 21.922], [0.428, 0.35, 20.823], [5.685, 4.185, 20.337], [0.433, 1.784, 22.35], [6.044, 0.838, 16.235], [0.316, -0.093, 18.613], [7.65, 3.386, 17.118], [9.178, 8.178, 21.916], [10.194, 8.291, 18.689], [3.924, 9.468, 22.291], [7.428, 7.026, 22.344], [10.366, 2.838, 17.815], [2.401, 9.014, 14.218], [4.008, 5.497, 18.736], [8.732, 8.309, 17.56], [7.429, 5.594, 20.817], [7.602, 2.15, 15.549], [7.106, 0.493, 18.805], [3.714, 3.61, 16.765], [7.136, 9.894, 17.147], [1.369, 2.75, 15.344], [8.901, 9.582, 14.352], [3.926, 7.028, 22.343], [3.929, 4.223, 22.289], [2.485, 4.39, 15.313], [0.29, 1.133, 16.956], [0.424, 9.469, 22.288], [3.927, 5.597, 20.817], [7.468, 6.88, 16.439], [7.387, 5.493, 18.639], [7.433, 1.782, 22.358], [3.929, 0.35, 20.829], [0.43, 4.224, 22.285], [9.467, 5.158, 14.516], [5.683, 9.436, 20.339], [2.18, 6.716, 20.519], [5.683, 2.932, 21.924], [2.182, 1.464, 20.535], [8.71, 0.523, 16.362], [5.678, 6.71, 20.527], [9.37, 3.2, 14.99], [2.176, 9.44, 20.333], [9.181, 4.189, 20.334], [2.182, 2.936, 21.92], [5.682, 1.461, 20.542], [4.142, 1.66, 16.835], [0.169, 0.614, 14.926], [9.18, 1.464, 20.538], [7.43, 0.347, 20.83], [0.396, 6.161, 18.728], [2.618, 6.196, 16.258], [5.873, 5.626, 16.317], [2.178, 8.18, 21.913], [3.724, 8.167, 18.591], [5.575, 4.501, 17.977], [0.428, 5.599, 20.812], [7.433, 4.222, 22.292], [9.173, 9.439, 20.337], [9.121, 4.342, 18.062], [2.459, 6.692, 18.119], [0.429, 7.028, 22.339], [2.541, 9.745, 18.256], [2.643, 9.321, 12.768], [5.698, 1.251, 18.937], [1.392, 7.556, 15.013], [2.213, 0.395, 14.678], [3.923, 1.623, 14.762], [5.19, 8.455, 18.895], [0.152, 2.211, 14.539], [5.465, 7.645, 12.446], [7.413, 8.737, 15.442], [1.293, 8.304, 17.49], [10.031, 8.095, 14.564], [2.195, 0.655, 12.678], [7.76, 9.145, 12.759], [5.431, 2.545, 18.173], [5.915, 5.222, 14.263]]}, "run_times": ["melt and quench of 2 cells with the learned potential PET-MAD, 64 runs (160 atoms): 2,148 to 7,943 s each on 4 vCPUs (AMD EPYC, Intel Xeon).", "r²SCAN relaxation, 126 runs (160 atoms): 101 to 791 s each on 16 vCPUs (AMD EPYC, Intel Xeon).", "HSE06 single point, 4 runs (160 atoms): 426 to 880 s each on 16 vCPUs (AMD EPYC, Intel Xeon)."]}